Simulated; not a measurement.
{"formula": "CsCdSnCl5", "space_group": "C2/c", "property": "relaxed structure and formation energy", "method": {"name": "r²SCAN+rVV10", "program": "dft"}, "notes": ["A learned potential took the relaxation's first steps, and DFT finished it. No distortion of lower symmetry was looked for, except any that an order of spins or orbitals brings, so the crystal may be unstable against one.", "The values with spin–orbit coupling rest on a further run, with no atom moved. All the others leave it out.", "The hull is built from a list of measured and predicted phases of these elements, in the same method. Most of those were relaxed by a learned potential and then loosely by DFT, which in a few left the potential's cell as it was.", "A label such as Cl1 counts that element's sites, in the structure's order.", "The formation energy is relative to bcc Cs, hcp Cd, grey Sn and Cl₂ molecules.", "Our list of phases has no other structure of this formula, so none was compared.", "The gap of a halide in r²SCAN+rVV10 is typically 25 to 35% too narrow, by our tests."], "values": {"formation_energy_eV_per_atom": -1.531, "energy_above_hull_meV_per_atom": 93, "cohesive_energy_eV_per_atom": 3.05, "band_gap_eV": 2.58, "gap_is_direct": false, "least_direct_gap_eV": 2.74, "density_g_per_cm3": 3.35, "volume_Å3_per_atom": 33.57, "magnetic_order": "none", "formation_energy_with_spin_orbit_eV_per_atom": -1.526, "band_gap_with_spin_orbit_eV": 2.55, "least_direct_gap_with_spin_orbit_eV": 2.71, "dimensions_of_bonding": 3, "is_polar": false, "nearest_neighbours_Å": {"Cd–Cl": 2.47, "Sn–Cl": 2.72, "Cs–Cl": 3.37}, "neighbours": {"Cs": "9 Cl at 3.37 to 4.08 Å", "Cd": "4 Cl (2 at 2.47 and 2 at 2.50 Å) [CdCl₄ tetrahedron, angles 99 to 118°]", "Sn": "6 Cl (2 at 2.72, 2 at 2.88 and 2 at 2.90 Å) [SnCl₆ octahedron, angles 81 to 99°]", "Cl1": "2 Sn at 2.72 Å (133° apart) and 1 Cs at 3.37 Å", "Cl2": "1 Cd at 2.47 Å, 1 Sn at 2.88 Å (Cd–Cl–Sn 123°) and 2 Cs at 3.38 and 3.75 Å", "Cl3": "1 Cd at 2.50 Å, 1 Sn at 2.90 Å (Cd–Cl–Sn 131°) and 2 Cs at 3.51 and 4.08 Å"}, "lowest_mixture_of_other_formulas": [{"formula": "CsSn2Cl5", "space_group": "I4/mcm", "share_of_atoms": 0.5, "formation_energy_eV_per_atom": -1.546, "structure_is_from": "the Materials Project"}, {"formula": "CsCdCl3", "space_group": "P6_3/mmc", "share_of_atoms": 0.312, "formation_energy_eV_per_atom": -1.864, "structure_is_from": "the Materials Project"}, {"formula": "CdCl2", "space_group": "R-3m", "share_of_atoms": 0.188, "formation_energy_eV_per_atom": -1.429, "structure_is_from": "the Materials Project"}], "energy_above_that_mixture_meV_per_atom": 93}, "structure": {"cell": {"a": 9.167, "b": 12.704, "c": 9.959, "beta": 112.14}, "sites": [["Cs", "4e", 0, 0.3509, 0.25], ["Cd", "4e", 0, 0.6861, 0.25], ["Sn", "4a", 0, 0, 0], ["Cl", "4e", 0, 0.0857, 0.25], ["Cl", "8f", 0.112, 0.2077, 0.6044], ["Cl", "8f", 0.1842, 0.4255, 0.9482]], "relaxed_in": "r²SCAN+rVV10", "before_relaxation": {"source": "a calculated one from the Alexandria database", "space_group": "C2/c", "cell": {"a": 9.566, "b": 12.892, "c": 10.38, "beta": 113.5}, "sites": [["Cs", "4e", 0, 0.3402, 0.25], ["Cd", "4e", 0, 0.6873, 0.25], ["Sn", "4a", 0, 0, 0], ["Cl", "4e", 0, 0.0739, 0.25], ["Cl", "8f", 0.1061, 0.2075, 0.6068], ["Cl", "8f", 0.1877, 0.4309, 0.9305]]}}, "notes_on_the_results": {"notes": ["Through its 4 Cl, Cd shares corners with 4 Sn. Through its 6 Cl, Sn shares corners with 4 Cd and 2 Sn (Sn–Cl–Sn 133°). That count leaves out Cs.", "No moments survive from a start with parallel spins.", "The band gap is indirect, from the zone-boundary point k = (0, 1, 0) to Γ. The least direct gap lies at Γ. Here k is in the reciprocal axes of the conventional cell."], "on_the_method": {"known_error": "On compounds with a large volume per atom in our tests, it missed measured formation enthalpies by 0.06 eV per atom and volumes by 1.7% on average. Its competing phases and elements may have used any of our builds. Put on one zero, their energies agreed within 0.13 meV per atom in nine of ten, but about one magnetic run in fifty ended in another state."}}, "run_times": {"relaxation_and_ground_state": ["The learned potential PET-MAD, first guess at the structure, which DFT may not use (16 atoms): 10 s on 4 vCPUs (Intel Xeon).", "r²SCAN+rVV10 single point, 2 runs (16 atoms): 11 s (3×3×3 k-mesh, spin-polarised) and 12 s (84 k-points) on 16 vCPUs (Intel Xeon).", "r²SCAN+rVV10 single point (16 atoms, 16 k-points): 17 s on 4 vCPUs (Intel Xeon).", "r²SCAN+rVV10 relaxation (16 atoms, 3×3×3 k-mesh, 7 steps): 25 s on 16 vCPUs (Intel Xeon).", "r²SCAN+rVV10 single point with band energies, 2 runs (16 atoms, 3×3×3 k-mesh): 13 s (bands at 10 k-points) and 27 s (bands at 52 k-points) on 16 vCPUs (Intel Xeon).", "r²SCAN+rVV10+SOC single point with band energies (16 atoms, 16 k-points, bands at 11 k-points): 34 s on 16 vCPUs (Intel Xeon).", "Together these used 34 vCPU-minutes."]}}